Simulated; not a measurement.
{"formula": "Hf2TaInC2", "space_group": "P6_3/mmc", "property": "orbital make-up of the electronic states", "method": {"name": "r²SCAN, with Löwdin's projections of the states", "program": "our DFT code", "known_error": "In our tests on 61 crystals, our DFT code and VASP agreed within 0.05 eV on a centre and 1 point on a share nine times in ten, but another choice of orbitals often changes a share by 10 to 60% of itself, and typically moves a centre by 0.1 eV, or by 0.3 for an early metal's d and 0.7 for a metal's p."}, "notes": ["Our DFT code projects the states on free atoms' orbitals, made orthogonal by Löwdin's method, and our own script averages over energy, so counts and shares are approximate.", "A shell's centre is the mean energy of the middle 80% of its filled states, over all its element's atoms, and its marks are the means around their 10% and 90% points. Its count includes its share of the bonds, so a formally empty shell has one too.", "Energies are from the Fermi level, and states are counted down to −17 eV. A shell may have gaps between its marks, so its centre is a mean and needn't be a level. Weight in a distant band can pull a mark far out, and the centre too.", "Densities of states are of both spins, and are converged to about 5%, except beside narrow peaks and in dips. Those at the Fermi level are averaged over about 0.1 eV, so beside a steep edge they take in its tail.", "The rest of the states lies in shells that aren't named, such as most elements' outer s, or in no orbital, as between the atoms. Most metals' empty p shells aren't projected on, so their neighbours' counts and shares take in part of that weight.", "These states are calculated without spin–orbit coupling, which would split Hf 5d, In 5p and Ta 5d."], "structure": {"cell": {"a": 3.277, "c": 19.679}, "sites": [["Hf", "4f", "1/3", "2/3", 0.1239], ["Ta", "2a", 0, 0, 0], ["In", "2b", 0, 0, 0.25], ["C", "4f", "1/3", "2/3", 0.5652]], "relaxed_in": "r²SCAN", "starting_structure": "a calculated one, made by putting other elements into a structure from the Materials Project or the Crystallography Open Database and relaxing it with the learned potential PET-OMat"}, "values": {"filled_shells": {"Hf 5d": {"electrons_per_atom": 3.0, "centre_eV": -3.39, "lower_mark_eV": null, "upper_mark_eV": -0.8}, "Ta 5d": {"electrons_per_atom": 3.7, "centre_eV": null, "lower_mark_eV": null, "upper_mark_eV": -0.9}, "In 5s": {"electrons_per_atom": 1.1, "centre_eV": -5.69, "lower_mark_eV": -8.4, "upper_mark_eV": -2.5}, "In 5p": {"electrons_per_atom": 2.2, "centre_eV": -2.88, "lower_mark_eV": -7.1, "upper_mark_eV": -1.0}, "C 2p": {"electrons_per_atom": 3.3, "centre_eV": -4.37, "lower_mark_eV": -6.3, "upper_mark_eV": -2.8}}, "states_at_the_fermi_level_per_eV_per_atom": 0.23, "mean_states_per_eV_per_atom_in_ranges_from_the_fermi_level": {"−1.5 to 0 eV": 0.3, "−0.3 to 0 eV": 0.28, "0 to 0.3 eV": 0.22, "0 to 1.5 eV": 0.34}, "shares_at_the_fermi_level_percent": {"Hf 5d": 54, "Ta 5d": 27, "In 5p": 8, "C 2p": 5, "In 5s": 1, "the rest": 4}, "states_at_the_fermi_level_per_eV_per_atom_of_its_element": {"Hf 5d": 0.38, "Ta 5d": 0.38, "In 5s": 0.018, "In 5p": 0.11, "C 2p": 0.036}}, "ground_state": {"method": "r²SCAN", "program": "our DFT code", "energy_above_hull_meV_per_atom": 3, "magnetic_order": "none"}, "notes_on_the_results": {"notes": ["Part of Ta 5d lies far down, among the s bands, which pull its lower mark down to −10.0 eV, and can pull its centre too, which comes out at −4.26 eV, so neither is given as a value.", "Part of Hf 5d lies far down, among the s bands, which pull its lower mark down to −9.0 eV, so that isn't given as a value.", "Within 1.5 eV of the Fermi level the density of states, per eV and atom and averaged over about 0.1 eV, is highest (0.55) at +1.30 eV. Within 1.5 eV of the Fermi level it is lowest (0.21) at −0.40 eV."]}, "run_times": {"this_property": ["Our DFT code, r²SCAN single point with density of states (12 atoms, 432 k-points, 2,116-point k-mesh for the density of states): 25 s on 16 vCPUs (AMD EPYC)."]}}